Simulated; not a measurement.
{"formula": "CaInMo2O8", "space_group": "I-4", "property": "a calculation that gave no result", "of": {"calculation": "magnetocrystalline anisotropy", "settings": {"functional": "r2SCAN", "self-consistent": false}}, "method": {"name": "magnetocrystalline anisotropy, for the crystal as relaxed in r²SCAN+U (U = 2.7 eV on Mo)", "program": "dft"}, "notes": ["The remaining notes are on the crystal's structure and ground state.", "The gap in r²SCAN+U may be too narrow, but a U on Mo or W can also open a gap in a crystal that is really a metal.", "r²SCAN+U can choose the wrong magnetic order, or give one to a crystal that really has none.", "A U can give moments to a compound with one d electron that really has none, as it does the metal SrVO₃, and VO₂, whose ions really pair."], "structure": {"cell": {"a": 5.094, "c": 11.222}, "sites": [["Ca", "2a", 0, 0, 0], ["In", "2c", 0, 0.5, 0.25], ["Mo", "2b", 0, 0, 0.5], ["Mo", "2d", 0, 0.5, 0.75], ["O", "8g", 0.1682, 0.2413, 0.4142], ["O", "8g", 0.186, 0.7572, 0.8302]], "relaxed_in": "r²SCAN+U (U = 2.7 eV on Mo)", "starting_structure": "a calculated one from the Alexandria database"}, "ground_state": {"method": "r²SCAN+U", "program": "dft", "energy_above_hull_meV_per_atom": 60, "magnetic_order": "antiferromagnetic"}, "notes_on_the_results": {"notes": ["The anisotropy is not settled, since second variation couldn't be solved, and self-consistent runs alone aren't made for an order of so low a symmetry. The finest k-mesh has 63 points, with a smearing of 0.05 eV."]}, "run_times": {"this_calculation": ["r²SCAN single point with force-theorem magnetic anisotropy, stopped by an error (24 atoms, 32 k-points, spin-polarised): 60 s on 16 vCPUs (AMD EPYC).", "r²SCAN single point (24 atoms, 32 k-points, spin-polarised): 54 s on 4 vCPUs (AMD EPYC).", "r²SCAN single point (24 atoms, 63 k-points, spin-polarised): 24 s on 16 vCPUs (AMD EPYC).", "pymatgen, Ewald sums of magnetic dipoles: 1 s on 4 vCPUs (AMD EPYC).", "Together these used 26 vCPU-minutes."]}}